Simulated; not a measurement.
{"formula": "NaW2O5(AsO4)", "space_group": "P2_12_12_1", "property": "band gap under pressure", "method": {"name": "r²SCAN, from cells of slightly less and more volume with the shape and atoms relaxed, at 0 K", "program": "dft", "known_error": "In our tests of r²SCAN on nine mostly stiff crystals without moments, the gap's dE/d ln V was on average 1.0 eV from the measured one and its dE/dP 7 meV per GPa, though a soft crystal's error per GPa can be many times that."}, "notes": ["The slopes leave out spin–orbit coupling, which can change them.", "The remaining notes are on the crystal's structure and ground state.", "The gap in r²SCAN is typically 20 to 30% too narrow, by our tests."], "caution": "Some of these results are doubtful; see the notes after them.", "structure": {"cell": {"a": 4.91, "b": 8.693, "c": 16.613}, "sites": [["Na", "4a", 0.18, 0.0179, 0.3908], ["W", "4a", 0.1116, 0.1091, 0.6547], ["W", "4a", 0.1389, 0.6178, 0.4567], ["As", "4a", 0.1308, 0.2292, 0.2293], ["O", "4a", 0.0131, 0.2709, 0.1381], ["O", "4a", 0.048, 0.7514, 0.8991], ["O", "4a", 0.1048, 0.649, 0.7457], ["O", "4a", 0.1048, 0.7521, 0.1965], ["O", "4a", 0.1295, 0.4466, 0.8708], ["O", "4a", 0.1356, 0.9726, 0.0822], ["O", "4a", 0.1542, 0.2028, 0.9781], ["O", "4a", 0.2195, 0.4987, 0.0285], ["O", "4a", 0.2206, 0.0453, 0.2437]], "relaxed_in": "r²SCAN", "starting_structure": "a calculated one from the Materials Project"}, "values": {"gap_slope_with_pressure_meV_per_GPa": 8.3, "gap_slope_with_log_volume_eV": -0.4, "least_direct_gap_slope_with_log_volume_eV": -0.4, "hydrostatic_bulk_modulus_GPa": 48.5}, "ground_state": {"method": "r²SCAN", "program": "dft", "energy_above_hull_meV_per_atom": 0, "band_gap_eV": 2.31, "band_gap_with_spin_orbit_eV": 2.29, "magnetic_order": "none"}, "notes_on_the_results": {"notes": ["With 2% less and more volume (steps of 0.02 in ln V), and the shape and atoms relaxed, the pressure changes by +1.02 and −0.92 GPa, which is a bulk modulus of 48.5 GPa. Each 1% of volume changes a by 0.21%, b by 0.32% and c by 0.48%.", "The r²SCAN gap changes by +11 meV when squeezed and by −6 meV when stretched, so dE/d ln V is −0.40 eV and dE/dP is 8.3 meV per GPa. The two sides differ, so that slope is rough.", "The gap stays direct, so the least direct gap has nearly the same slope.", "A slope of under 1 eV in the volume is within the method's error, so even its sign is unsure."]}, "run_times": {"this_property": ["r²SCAN relaxation in a fixed cell, 6 runs (52 atoms, 64 k-points): from 77 s (9 steps) to 6.2 min (10 steps) on 16 vCPUs, summing to 19 min.", "r²SCAN single point with band energies, 3 runs (52 atoms, 12 k-points, bands at 24 k-points): 14 to 43 s each on 16 vCPUs, summing to 87 s.", "Together these used 5.3 vCPU-hours."]}}